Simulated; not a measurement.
{"formula": "C16H20MnN8O6", "space_group": "P-1", "property": "effective masses", "method": {"name": "r²SCAN+rVV10 without spin–orbit coupling or phonons, as the bare bands' conductivity masses, averaged over each edge's carriers at 300 K", "program": "The DFT code and BoltzTraP2 26.3.1", "known_error": "We have no test on magnets or on bands as narrow as its electrons' and holes', whose masses depend strongly on the functional, and whose real carriers often hop as small polarons."}, "notes": ["A carrier's mass is the harmonic mean over directions.", "The distance to the next band is the least at one k-point, among the states within 0.1 eV of the edge.", "A density-of-states mass is that of one band with both spins which would hold as many carriers.", "The moments are held in their order, which a real crystal may have lost at 300 K. Another order, even of nearly the same energy, can halve or double a heavy mass.", "Values are capped at 50 mₑ. A heavier mass is only rough, and the interpolation's noise can make it far too light.", "Coordinates of k are in the reciprocal axes of the conventional cell.", "The remaining notes are on the crystal's structure and ground state.", "r²SCAN makes azides too stable beside N₂. So an azide can seem stable though the real one would release energy by giving off N₂.", "Without a U, the gap in r²SCAN+rVV10 of a compound with moments on an open d shell can be several times too narrow.", "r²SCAN+rVV10 can choose the wrong magnetic order, or give one to a crystal that really has none."], "caution": "Some of these results are doubtful; see the notes after them.", "structure": {"cell": {"a": 5.255, "b": 9.573, "c": 10.326, "alpha": 68.46, "beta": 74.71, "gamma": 79.72}, "sites": [["Mn", "1a", 0, 0, 0], ["C", "2i", 0.0482, 0.6378, 0.8097], ["C", "2i", 0.122, 0.5122, 0.9386], ["C", "2i", 0.1455, 0.1046, 0.673], ["C", "2i", 0.3065, 0.6542, 0.5706], ["C", "2i", 0.3332, 0.1907, 0.5409], ["C", "2i", 0.3588, 0.1656, 0.413], ["C", "2i", 0.4413, 0.7733, 0.7009], ["C", "2i", 0.5001, 0.7154, 0.4529], ["O", "2i", 0.0527, 0.9379, 0.342], ["O", "2i", 0.2177, 0.0773, 0.7884], ["O", "2i", 0.2582, 0.0946, 0.0741], ["N", "2i", 0.2042, 0.5982, 0.273], ["N", "2i", 0.2299, 0.6915, 0.1612], ["N", "2i", 0.2552, 0.7864, 0.0463], ["N", "2i", 0.2758, 0.6871, 0.6903], ["H", "2i", 0.0424, 0.2633, 0.1606], ["H", "2i", 0.0894, 0.3994, 0.2306], ["H", "2i", 0.192, 0.4079, 0.9143], ["H", "2i", 0.1655, 0.5835, 0.572], ["H", "2i", 0.2435, 0.0309, 0.175], ["H", "2i", 0.2307, 0.0932, 0.4051], ["H", "2i", 0.2818, 0.5436, 0.9695], ["H", "2i", 0.4393, 0.1245, 0.0304], ["H", "2i", 0.3998, 0.793, 0.8017], ["H", "2i", 0.5113, 0.695, 0.3552]], "relaxed_in": "r²SCAN+rVV10", "starting_structure": "a measured one from the Crystallography Open Database"}, "values": {"electron_mass_mₑ": 3.7, "electron_masses_by_direction_mₑ": {"at 3° from b": 1.7, "at 19° from [10−1]": 6.6, "at 29° from [101]": 20}, "electron_density_of_states_mass_mₑ": 4.2, "effective_density_of_conduction_states_at_300_K_per_cm3": 2.2e+20, "conduction_bottom_at": "zone-boundary point k = (0.5, 0.5, 0)", "distance_to_the_next_conduction_band_of_its_spin_eV": 0.29, "distance_to_the_conduction_bottom_of_the_other_spin_eV": 0.02, "hole_mass_mₑ": 31, "hole_masses_by_direction_mₑ": {"at 19° from the normal to the ab plane": 13, "at 17° from [1−10]": "over 50", "at 26° from a": "over 50"}, "hole_density_of_states_mass_mₑ": 10, "effective_density_of_valence_states_at_300_K_per_cm3": 8.5e+20, "valence_top_at": "zone-boundary point k = (0.5, 0, 0.5)", "distance_to_the_next_valence_band_of_its_spin_eV": 0.19, "distance_to_the_valence_top_of_the_other_spin_eV": 1.56}, "ground_state": {"method": "r²SCAN+rVV10", "program": "dft", "energy_above_hull_meV_per_atom": 247, "magnetic_order": "ferromagnetic", "kind_of_order_is_decided_in_this_method": false}, "notes_on_the_results": {"notes": ["Holes, whose edge lies at the zone-boundary point k = (0.5, 0, 0.5): 13.3 mₑ at 19° from the normal to the ab plane, 59 at 17° from [1−10] and 170 at 26° from a, with a harmonic mean of 30.6. Their density-of-states mass, that of one band with both spins which would hold as many carriers as all their valleys do, is 10.5 mₑ. At the edge's own wavevector, the next band of its spin lies 0.33 eV lower. Among the states within 0.1 eV of the edge, that vertical distance falls to about 0.19 eV. The other spin's edge lies about 1.56 eV lower.", "HSE06 puts the valence top at zone-boundary point k = (0, 0.5, 0), so the holes' masses may differ from these.", "The gap of these bands, 0.66 eV, is well under HSE06's, 1.84, so their edges may be other states than the real ones, or have other shapes.", "The remaining notes are on the crystal's structure and ground state.", "Its volume ends 6% smaller than in the measured structure from which it began. The calculation leaves out thermal and zero-point expansion.", "The magnetic order is undecided, since the lowest states are too close to rank with confidence."]}, "run_times": {"this_property": ["r²SCAN+rVV10 single point with band energies, 6 runs (51 atoms, 96 k-points, spin-polarised): from 36 s (bands at 1 k-point) to 2.0 min (bands at 214 k-points) on 16 vCPUs (AMD EPYC), summing to 9.2 min.", "BoltzTraP2, band interpolation and Boltzmann transport (51 atoms, 6 bands, 529 irreducible k-points): 5 s on 4 vCPUs (Intel Xeon).", "Together these used 2.5 vCPU-hours."]}}